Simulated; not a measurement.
{"formula": "K3B6O10Br", "space_group": "R3m", "property": "band gap", "method": {"name": "HSE06, without phonons or spin–orbit coupling, but for the values that name the coupling", "program": "dft"}, "notes": ["The change that spin–orbit coupling makes to the gap is from HSE06 made self-consistent with it."], "structure": {"cell": {"a": 10.114, "c": 8.859}, "sites": [["K", "9b", 0.1527, 0.8473, 0], ["B", "9b", 0.1501, 0.8499, 0.5538], ["B", "9b", 0.2461, 0.7539, 0.3359], ["O", "3a", 0, 0, 0.6624], ["O", "9b", 0.2222, 0.7778, 0.4928], ["O", "18c", 0.1002, 0.4328, 0.2572], ["Br", "3a", 0, 0, 0.2205]], "relaxed_in": "r²SCAN", "starting_structure": "a measured one from the Crystallography Open Database"}, "values": {"band_gap_eV": 6.65, "gap_type": "direct", "valence_top_at": "Γ", "conduction_bottom_at": "Γ", "least_direct_gap_eV": 6.65, "band_gap_with_spin_orbit_eV": 6.52, "least_direct_gap_with_spin_orbit_eV": 6.52}, "ground_state": {"method": "r²SCAN", "program": "dft", "energy_above_hull_meV_per_atom": 0, "band_gap_eV": 5.93, "magnetic_order": "none"}, "notes_on_the_results": {"on_the_method": {"known_error": "In our tests on 19 crystals other than halides to which it gave over 6 eV, HSE06 missed the measured gap, mostly an edge of absorption, by 0.65 eV on average, and was usually too narrow."}}, "run_times": {"this_property": ["HSE06 single point with band energies (20 atoms, 3×3×3 k-mesh, bands at 3 k-points): 25 s on 16 vCPUs (AMD EPYC).", "r²SCAN+SOC single point with band energies (20 atoms, 3×3×3 k-mesh, with a search for the band edges over many further k-points): 11 s on 16 vCPUs (AMD EPYC).", "HSE06+SOC single point with band energies (20 atoms, 3×3×3 k-mesh, bands at 1 k-point): 2.8 min on 16 vCPUs (AMD EPYC).", "Together these used 54 vCPU-minutes."]}}